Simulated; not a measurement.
{"material": "amorphous SiO₂/largely crystalline HfO₂ with an oxide layer of Pb", "family": "dipole layers between amorphous silica and largely crystalline hafnia", "design": {"dopant": "Pb", "codopant": null, "share": 50}, "added_cations_1e14_per_cm2": {"Pb": 7.26}, "method": "Learned potentials made this structure. NEP89 quenched the two films, and PET-MAD relaxed them, and then, with every mass set to 25 u, melted the middle of the stack at 5000 K, held it at 3200 K for 4.5 ps, cooled it to 1400 K in 9 ps and then to 100 K, and relaxed it. r²SCAN at 500 eV (PAW, Γ point, dipole correction) then relaxed it for up to 12 steps, towards 0.12 eV/Å. Atoms tagged 0 stayed where the potentials put them, and those tagged 2 moved as one body. The undoped stacks' and crystalline oxides' values were calculated beforehand in the DFT code, with the same PAW files. A threshold shift is the vacuum step of a blank, which is the same stack with a layer of HfO₂, less this stack's.", "check_against_measurements": "This method missed its check: for six elements, differences between mean shifts were 0.32 V off, where 0.25 was allowed and predicting no change gives 0.44. That supports a large change's direction, and not its size. The other quantities are unchecked. No measured shift was compared for Pb.", "limits": "There is no silicon channel, gate metal or fixed charge, and the layer was put at the interface by hand. The potentials have no explicit long-range electrostatics. PET-MAD's energies favour large dipoles more than r²SCAN's do, so it probably exaggerates differences between layers. The slab's free faces can set its gap. The melt's height is fixed by an assumed volume for each oxide, which the added thickness mostly repeats.", "note": "This is one small glass. Its step scatters from glass to glass by 0.6 to 1.2 V, depending on the layer, so only the mean of many is a prediction. A state's shares are as the DFT code divides it among the atoms, and another division would give other shares.", "zero_of_the_shifts": "The blank only adds HfO₂ to HfO₂, which should shift nothing, yet its vacuum step lies 0.26 ± 0.05 V from that of the stack with no layer, for an unknown cause. So the zero of these shifts is unsure by about that much, and those from the blank were mostly more negative than the measured ones.", "threshold_shift_of_all_cells_V": {"mean": -0.876, "standard_error": 0.071, "cells": 128, "mean_from_the_stack_with_no_layer": -0.611}, "r2SCAN": {"vacuum_step_hafnia_less_silica_eV": -0.718, "slab_gap_eV": 3.54, "highest_filled_state_shares": {"Si": 0.01, "O": 0.72, "Hf": 0.04, "Pb": 0.23}, "lowest_empty_state_shares": {"Si": 0.03, "O": 0.39, "Hf": 0.01, "Pb": 0.58}, "threshold_shift_V": -0.675, "largest_force_left_eV_per_angstrom": 0.091, "dopants": {"Pb": {"effective_coordination_number": 3.45, "oxygen_bond_angstrom": 2.365, "share_of_its_oxygens_on_Si": 0.38, "share_of_its_oxygens_on_Hf": 0.69}}, "Si_O_Si_bridges": 42, "oxygens_on_one_Si": 12, "O_O_bonds": 0}, "structure_from_the_learned_potentials": {"cell_angstrom": [10.5, 10.5, 30.0], "elements": "Si O O O O O O O O O Si Si O Si O O O O O Si O O Si Si Si O O Si O O O O O Si Si Si Si O O O Si O Si O O Si O Si O O O O O O O Si Si O O Si O Si Si O O Si O O O O O Si Hf Hf O Hf Hf O O O Hf O Hf O O O O O O O O O O O Hf Hf O O O O O O O O O O O Hf O O O Hf O Hf Hf O Hf O O Hf O Hf Hf O O Hf O O Hf O O Hf Hf O Hf O O O Hf O Hf O O Hf O O O O Pb Pb Pb O Pb O Pb Pb O O Pb Pb", "tags": "0100100000001111101000011001101000111101010101101010101100100110000111101112121222122222222111221122211212211212121112121222111221112121111212211111111111111111", "positions_angstrom": [[1.001, 0.464, 6.428], [0.865, 9.154, 10.109], [0.733, 9.462, 5.802], [10.414, 1.648, 6.087], [7.14, 3.924, 16.419], [9.079, 9.995, 8.766], [3.467, 5.588, 7.641], [7.79, 6.24, 5.44], [2.524, 7.428, 5.815], [0.857, 7.606, 7.753], [3.625, 1.691, 6.892], [9.263, 5.832, 6.023], [8.265, 9.853, 13.271], [6.11, 3.071, 17.282], [7.553, 3.031, 13.077], [7.989, 4.938, 9.517], [6.365, 8.124, 12.51], [1.061, 4.887, 7.99], [9.323, 4.622, 11.736], [0.24, 6.236, 8.383], [2.949, 3.075, 7.379], [9.174, 3.035, 8.12], [0.988, 7.881, 6.151], [6.37, 6.877, 11.437], [3.428, 2.985, 10.885], [4.939, 6.402, 5.492], [7.831, 2.153, 6.062], [0.636, 1.504, 11.59], [10.341, 6.29, 9.956], [4.55, 7.909, 7.572], [4.66, 2.11, 10.164], [6.599, 3.22, 8.12], [0.977, 0.293, 8.034], [2.572, 4.368, 8.253], [8.662, 3.123, 11.963], [0.089, 10.294, 9.303], [8.945, 5.668, 10.589], [7.594, 9.38, 10.691], [10.41, 6.859, 5.431], [5.853, 0.048, 12.368], [3.802, 6.824, 6.607], [1.794, 1.084, 15.054], [9.294, 2.764, 6.496], [8.033, 2.6, 10.509], [5.089, 1.95, 6.224], [7.121, 9.539, 12.215], [2.965, 4.148, 9.791], [7.906, 3.385, 9.097], [2.034, 2.156, 11.108], [3.947, 0.714, 8.126], [4.958, 2.273, 16.452], [9.305, 6.053, 7.647], [10.364, 1.058, 10.27], [6.349, 5.993, 7.602], [3.946, 3.537, 12.25], [4.339, 10.033, 12.065], [7.565, 9.588, 9.096], [6.233, 4.165, 5.666], [0.942, 0.271, 12.597], [6.339, 5.727, 5.996], [6.504, 0.295, 8.87], [4.96, 0.726, 9.377], [2.062, 0.166, 13.747], [2.498, 0.951, 5.98], [7.126, 8.416, 8.077], [6.422, 2.822, 6.533], [9.533, 4.225, 5.771], [7.984, 6.781, 11.215], [5.695, 7.199, 9.933], [3.481, 0.509, 13.021], [4.277, 10.091, 10.39], [5.906, 7.376, 8.308], [8.332, 9.41, 15.204], [4.233, 5.688, 18.991], [2.245, 4.908, 18.534], [8.8, 7.094, 24.141], [5.404, 3.044, 20.476], [1.796, 8.349, 22.556], [3.797, 4.344, 20.759], [1.799, 0.374, 22.751], [3.549, 9.761, 23.04], [5.298, 8.349, 22.558], [5.107, 8.561, 20.326], [0.052, 5.945, 24.564], [3.549, 3.138, 24.511], [8.799, 5.622, 22.755], [0.049, 8.384, 24.513], [5.297, 3.098, 22.555], [7.045, 3.137, 24.51], [7.048, 8.387, 24.516], [3.55, 0.698, 24.565], [0.354, 6.959, 19.968], [2.239, 5.97, 14.644], [8.716, 9.503, 18.726], [3.549, 4.51, 23.04], [0.049, 9.759, 23.043], [6.578, 9.949, 15.938], [8.934, 4.492, 18.912], [0.05, 3.136, 24.509], [7.048, 0.697, 24.569], [1.799, 3.099, 22.555], [3.389, 7.218, 20.011], [9.95, 10.296, 15.867], [3.55, 5.947, 24.567], [5.482, 3.979, 18.541], [8.798, 8.349, 22.558], [5.301, 0.373, 22.751], [8.654, 3.251, 20.467], [10.498, 4.138, 20.896], [5.298, 5.624, 22.752], [8.799, 7.552, 15.232], [7.048, 9.76, 23.045], [5.539, 5.796, 12.258], [1.8, 7.094, 24.138], [1.994, 6.094, 16.594], [3.577, 9.913, 16.633], [7.334, 0.347, 19.456], [8.798, 0.373, 22.756], [6.957, 9.422, 20.915], [5.3, 1.844, 24.138], [5.843, 6.896, 19.518], [8.799, 1.845, 24.14], [5.298, 7.094, 24.141], [7.047, 5.948, 24.565], [7.034, 1.816, 20.761], [1.644, 9.829, 16.5], [0.111, 5.382, 17.104], [0.05, 0.697, 24.565], [1.8, 1.846, 24.138], [1.506, 9.255, 18.601], [0.239, 9.75, 20.886], [1.8, 8.389, 20.398], [7.047, 4.51, 23.04], [3.706, 8.537, 12.236], [0.05, 4.51, 23.039], [6.764, 1.702, 18.009], [3.446, 9.579, 20.937], [1.163, 7.845, 16.403], [10.397, 10.477, 19.039], [1.802, 5.624, 22.748], [5.217, 0.328, 17.012], [3.545, 8.388, 24.51], [8.798, 3.099, 22.556], [0.35, 5.184, 19.157], [7.047, 4.384, 20.954], [1.982, 9.188, 14.414], [4.218, 1.667, 19.817], [5.615, 9.86, 18.785], [4.26, 7.133, 14.015], [10.416, 2.043, 15.855], [0.439, 7.434, 14.064], [3.905, 6.335, 17.155], [8.211, 5.814, 17.031], [0.908, 1.044, 17.626], [5.581, 3.83, 13.681], [2.248, 2.463, 20.172], [10.042, 2.365, 12.415], [9.221, 1.519, 19.542], [2.726, 8.079, 10.102], [8.419, 7.493, 20.39]]}, "structure_after_r2SCAN": {"cell_angstrom": [10.5, 10.5, 30.0], "elements": "Si O O O O O O O O O Si Si O Si O O O O O Si O O Si Si Si O O Si O O O O O Si Si Si Si O O O Si O Si O O Si O Si O O O O O O O Si Si O O Si O Si Si O O Si O O O O O Si Hf Hf O Hf Hf O O O Hf O Hf O O O O O O O O O O O Hf Hf O O O O O O O O O O O Hf O O O Hf O Hf Hf O Hf O O Hf O Hf Hf O O Hf O O Hf O O Hf Hf O Hf O O O Hf O Hf O O Hf O O O O Pb Pb Pb O Pb O Pb Pb O O Pb Pb", "tags": "0100100000001111101000011001101000111101010101101010101100100110000111101112121222122222222111221122211212211212121112121222111221112121111212211111111111111111", "positions_angstrom": [[1.001, 0.464, 6.428], [0.882, 9.144, 10.1], [0.733, 9.462, 5.802], [10.414, 1.648, 6.087], [7.362, 3.978, 16.369], [9.079, 9.995, 8.766], [3.467, 5.588, 7.641], [7.79, 6.24, 5.44], [2.524, 7.428, 5.815], [0.857, 7.606, 7.753], [3.625, 1.691, 6.892], [9.263, 5.832, 6.023], [8.356, 9.858, 13.233], [6.329, 3.138, 17.248], [7.523, 3.006, 13.063], [7.996, 4.935, 9.516], [6.441, 8.121, 12.521], [1.061, 4.887, 7.99], [9.292, 4.61, 11.748], [0.24, 6.236, 8.383], [2.949, 3.075, 7.379], [9.174, 3.035, 8.12], [0.988, 7.881, 6.151], [6.407, 6.885, 11.433], [3.437, 2.997, 10.885], [4.939, 6.402, 5.492], [7.831, 2.153, 6.062], [0.645, 1.511, 11.591], [10.356, 6.266, 9.959], [4.55, 7.909, 7.572], [4.652, 2.105, 10.157], [6.599, 3.22, 8.12], [0.977, 0.293, 8.034], [2.572, 4.368, 8.253], [8.644, 3.105, 11.965], [0.093, 10.284, 9.304], [8.956, 5.657, 10.591], [7.608, 9.375, 10.682], [10.41, 6.859, 5.431], [5.906, 0.037, 12.372], [3.802, 6.824, 6.607], [1.95, 1.18, 15.009], [9.294, 2.764, 6.496], [8.031, 2.59, 10.5], [5.089, 1.95, 6.224], [7.18, 9.541, 12.217], [2.977, 4.159, 9.788], [7.906, 3.385, 9.097], [2.031, 2.191, 11.117], [3.947, 0.714, 8.126], [5.18, 2.333, 16.417], [9.305, 6.053, 7.647], [10.386, 1.05, 10.269], [6.349, 5.993, 7.602], [3.983, 3.552, 12.237], [4.399, 10.024, 12.044], [7.565, 9.588, 9.096], [6.233, 4.165, 5.666], [0.978, 0.295, 12.609], [6.339, 5.727, 5.996], [6.504, 0.295, 8.87], [4.965, 0.726, 9.372], [2.145, 0.228, 13.718], [2.498, 0.951, 5.98], [7.126, 8.416, 8.077], [6.422, 2.822, 6.533], [9.533, 4.225, 5.771], [8.015, 6.8, 11.182], [5.701, 7.202, 9.937], [3.533, 0.547, 12.932], [4.32, 10.07, 10.376], [5.906, 7.376, 8.308], [8.543, 9.439, 15.163], [4.486, 5.816, 18.968], [2.475, 5.03, 18.554], [9.05, 7.235, 24.134], [5.646, 3.188, 20.472], [2.047, 8.49, 22.55], [4.047, 4.493, 20.75], [2.05, 0.515, 22.745], [3.799, 9.902, 23.034], [5.549, 8.49, 22.552], [5.343, 8.684, 20.318], [0.302, 6.086, 24.558], [3.799, 3.279, 24.505], [9.05, 5.763, 22.748], [0.3, 8.525, 24.507], [5.548, 3.239, 22.549], [7.295, 3.278, 24.504], [7.299, 8.528, 24.51], [3.801, 0.838, 24.558], [0.598, 7.094, 19.957], [2.479, 5.991, 14.635], [8.951, 9.609, 18.731], [3.8, 4.65, 23.034], [0.3, 9.9, 23.036], [6.8, 9.951, 15.931], [9.16, 4.612, 18.908], [0.3, 3.277, 24.503], [7.298, 0.838, 24.563], [2.05, 3.24, 22.549], [3.62, 7.361, 19.941], [10.155, 10.335, 15.802], [3.8, 6.088, 24.561], [5.718, 4.064, 18.507], [9.049, 8.49, 22.552], [5.551, 0.514, 22.744], [8.896, 3.375, 20.465], [10.746, 4.277, 20.881], [5.548, 5.764, 22.745], [9.063, 7.6, 15.213], [7.299, 9.9, 23.038], [5.602, 5.806, 12.28], [2.051, 7.235, 24.132], [2.228, 6.124, 16.583], [3.789, 10.017, 16.562], [7.565, 0.467, 19.438], [9.048, 0.514, 22.749], [7.187, 9.562, 20.904], [5.55, 1.985, 24.132], [6.087, 7.01, 19.523], [9.049, 1.986, 24.134], [5.549, 7.235, 24.134], [7.298, 6.089, 24.558], [7.267, 1.953, 20.721], [1.849, 9.909, 16.487], [0.336, 5.439, 17.086], [0.3, 0.838, 24.559], [2.051, 1.987, 24.132], [1.732, 9.38, 18.583], [0.499, 9.896, 20.881], [2.05, 8.53, 20.389], [7.298, 4.651, 23.034], [3.781, 8.53, 12.249], [0.3, 4.651, 23.033], [7.003, 1.776, 17.955], [3.692, 9.707, 20.929], [1.445, 7.892, 16.406], [10.62, 10.599, 19.043], [2.052, 5.765, 22.742], [5.449, 0.377, 16.978], [3.796, 8.529, 24.504], [9.049, 3.239, 22.55], [0.577, 5.317, 19.153], [7.297, 4.522, 20.945], [2.112, 9.263, 14.408], [4.461, 1.791, 19.858], [5.844, 9.962, 18.766], [4.44, 7.188, 14.083], [10.565, 2.106, 15.814], [0.654, 7.45, 14.062], [4.156, 6.396, 17.113], [8.425, 5.839, 17.02], [1.078, 1.129, 17.569], [5.585, 3.852, 13.692], [2.488, 2.594, 20.185], [10.03, 2.355, 12.404], [9.459, 1.639, 19.542], [2.745, 8.06, 10.153], [8.64, 7.611, 20.366]]}, "run_times": ["melt and quench of 2 cells with the learned potential PET-MAD, 64 runs (160 atoms): 1,930 to 5,071 s each on 4 vCPUs (AMD EPYC, Intel Xeon).", "r²SCAN relaxation, 128 runs (160 atoms): 90 to 915 s each on 16 vCPUs (AMD EPYC, Intel Xeon).", "HSE06 single point, 4 runs (160 atoms): 415 to 471 s each on 16 vCPUs (AMD EPYC)."]}